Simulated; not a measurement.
{"formula": "PbTe", "space_group": "Fm-3m", "property": "vacancy", "of": {"defect": "Te vacancy", "charge": 0}, "method": {"name": "r²SCAN+rVV10 supercell, relaxed in a fixed cell", "program": "dft", "known_error": "In 25 pure metals the vacancy's energy was 0.3 eV from the measured one on average and up to 1.1 eV off, and five vacancies other than O's in compounds with a gap were 0.2 to 1.1 eV too low; no alloy or metallic compound was checked, and of magnetic compounds only two oxides, whose O vacancies were 0.3 and 0.9 eV too high."}, "notes": ["It is in a supercell of 64 atoms that repeats every 13.0 Å.", "In the compound the chemical potential of Te is at most its element's, and wherever it is lower, the vacancy costs less by as much.", "Only the neutral defect was calculated, though in a crystal with a gap a charged one may cost less.", "The values leave out spin–orbit coupling.", "The remaining notes are on the crystal's structure and ground state.", "The ground state's two gaps alone don't show whether spin–orbit coupling has inverted the bands.", "Without spin–orbit coupling, the gap in r²SCAN+rVV10 of a compound of Pb, Bi or Po can be far wider than the real one, as it is in PbTe and Bi₂Te₃.", "With spin–orbit coupling a gap in r²SCAN+rVV10 is usually too narrow, unless the bands are inverted, so it needn't be nearer the real one than the gap without."], "values": {"formation_energy_with_its_atom_put_in_its_element_eV": 2.41, "element_as": "trigonal Te (space group P3_121)", "change_of_net_moment_muB": 0.0}, "structure": {"cell": {"a": 6.492}, "sites": [["Pb", "4a", 0, 0, 0], ["Te", "4b", 0.5, 0.5, 0.5]], "relaxed_in": "r²SCAN+rVV10", "starting_structure": "a measured one from the Crystallography Open Database"}, "ground_state": {"method": "r²SCAN+rVV10", "program": "dft", "energy_above_hull_meV_per_atom": 0, "magnetic_order": "none"}, "notes_on_the_results": {"notes": ["With no atom moved, it would take 2.81 eV in a run without spin, and perhaps less with spin.", "Relaxing moves the nearest atoms: 6 Pb by between 0.46 Å inwards and 0.16 Å outwards.", "The crystal's gap in r²SCAN+rVV10 is 1.02 eV, and the vacancy leaves no level deep in it, and no free electrons or holes. Its filled levels lie up to about 0.1 eV above the valence band, so any electrons that it frees lie there or lower.", "A learned potential (PET-OMat) gave DFT its first guess. It also pushed the atoms around this vacancy to look for other minima, and the lowest that it reached in that way led DFT to the form that counts. Such a search can miss a still lower one. Also relaxed: the same site from its first guess, 0.33 eV higher (its largest move is Pb's 0.11 Å and its highest filled level lies about 0.5 eV above the valence band)."]}, "run_times": {"this_property": ["The learned potential PET-OMat, relaxations of a supercell with a vacancy (63 atoms, 1 defect position): 35 s on 16 vCPUs (Intel Xeon).", "r²SCAN+rVV10 relaxation in a fixed cell, 3 runs (4 k-points): from 95 s (64 atoms, 4 steps) to 3.4 min (63 atoms, 5 steps) on 16 vCPUs, summing to 7.7 min.", "r²SCAN+rVV10 single point, 6 runs (63 atoms): from 27 s (4 k-points) to 3.2 min (3×3×3 k-mesh) on 16 vCPUs, summing to 12 min.", "r²SCAN+rVV10 single point, 2 runs (2 atoms): 3 s (128 k-points) and 4 s (864 k-points) on 4 vCPUs (Intel Xeon).", "Together these used 5.5 vCPU-hours.", "Its runs, timed or not, include those on the perfect crystal, but not any shared ones behind its element's energy."]}}